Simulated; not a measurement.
{"formula": "BN", "space_group": "P6_3/mmc", "property": "Seebeck coefficient against doping and temperature", "of": {"carriers": "holes"}, "method": {"name": "Boltzmann equation at a constant relaxation time, on r²SCAN's bands with spin–orbit coupling and without rVV10", "program": "The DFT code and BoltzTraP2 26.3.1"}, "notes": ["BoltzTraP2 interpolated the bands from 276 k-points that symmetry leaves distinct, and misses further points near the edges by about 1 meV.", "Each mass is that of one parabolic band with as many holes and the same conductivity or Seebeck coefficient.", "The values without an axis are for grains of all orientations side by side.", "While one sign of carrier conducts, the coefficient depends on how the relaxation time changes with energy, and not on its length. The second set of values has scattering in proportion to the density of states, which in doped crystals missed measurements by more, nearly always falling short, and sometimes had the wrong sign.", "Doping only moves the Fermi level in the static crystal's bands, which is crude at 10²¹ per cm³. Phonon drag and polarons are left out, and whether the crystal can be so doped or so heated isn't calculated.", "The remaining notes are on the crystal's structure and ground state.", "The gap in r²SCAN+rVV10 is typically 20 to 30% too narrow, by our tests."], "caution": "Some of these results are doubtful; see the notes after them.", "structure": {"cell": {"a": 2.499, "c": 7.006}, "sites": [["B", "2c", "1/3", "2/3", 0.25], ["N", "2b", 0, 0, 0.25]], "relaxed_in": "r²SCAN+rVV10", "starting_structure": "a calculated one from the Materials Project"}, "values": {"net_doping_per_cm3": [1e+18, 1e+19, 1e+20, 1e+21], "seebeck_coefficient_microvolt_per_K": {"300 K": [545, 348, 164, 47], "600 K": [637, 439, 246, 91], "900 K": [692, 494, 299, 128]}, "seebeck_coefficient_with_scattering_by_density_of_states_microvolt_per_K": {"300 K": [493, 298, 125, 27], "600 K": [586, 389, 199, 57], "900 K": [639, 441, 247, 84]}, "seebeck_coefficient_by_axis_microvolt_per_K": {"a": {"300 K": [545, 348, 164, 47], "600 K": [637, 439, 247, 91], "900 K": [693, 495, 300, 129]}, "c": {"300 K": [544, 347, 163, 46], "600 K": [635, 437, 244, 89], "900 K": [689, 491, 296, 124]}}, "conductivity_over_relaxation_time_1e18_per_ohm_m_s": {"300 K": [0.031, 0.31, 3.1, 30], "600 K": [0.031, 0.31, 3.1, 29], "900 K": [0.03, 0.3, 3.0, 29]}, "conductivity_over_relaxation_time_by_axis_1e18_per_ohm_m_s": {"a": {"300 K": [0.038, 0.38, 3.7, 36], "600 K": [0.037, 0.37, 3.7, 36], "900 K": [0.036, 0.36, 3.6, 35]}, "c": {"300 K": [0.019, 0.19, 1.9, 17], "600 K": [0.018, 0.18, 1.8, 17], "900 K": [0.018, 0.18, 1.8, 17]}}, "fermi_level_below_the_valence_band_top_eV": {"300 K": [-0.1, -0.04, 0.04, 0.23], "600 K": [-0.25, -0.13, 0.0, 0.22], "900 K": [-0.43, -0.25, -0.06, 0.2]}, "conductivity_mass_in_electron_masses": {"300 K": [0.9, 0.9, 0.9, 0.95], "600 K": [0.92, 0.92, 0.92, 0.96], "900 K": [0.94, 0.94, 0.94, 0.97]}, "seebeck_mass_in_electron_masses": {"300 K": [1.5, 1.5, 1.5, 1.6], "600 K": [1.5, 1.5, 1.5, 1.6], "900 K": [1.6, 1.6, 1.6, 1.6]}, "highest_power_factor_over_relaxation_time_1e10_W_per_m_K2_s": {"300 K": 8.7, "600 K": 25, "900 K": 47}, "doping_at_that_power_factor_per_cm3": {"300 K": 2e+20, "600 K": 5e+20, "900 K": 1e+21}, "seebeck_coefficient_at_that_power_factor_microvolt_per_K": {"300 K": 130, "600 K": 126, "900 K": 128}, "gap_of_these_bands_eV": 4.02}, "ground_state": {"method": "r²SCAN+rVV10", "program": "dft", "energy_above_hull_meV_per_atom": 14, "magnetic_order": "none"}, "notes_on_the_results": {"notes": ["The bands have a gap of 4.02 eV, against a gap of 4.02 eV without spin–orbit coupling.", "Within 0.3 eV of their top, the valence bands have maxima at K (2 valleys). Valleys with a barrier of under 15 meV between them count as one.", "The highest power factor is sought among the dopings of 10¹⁷ to 10²¹ per cm³ that give the coefficient the carriers' own sign, and leave the Fermi level within 0.5 eV of the gap. At 900 K it is still rising at one of those limits.", "The remaining notes are on the crystal's structure and ground state.", "The crystal lies 14 meV per atom above another structure of this formula, a measured one (COD 9008997) in space group P6_3/mmc too but with its atoms arranged differently."], "on_the_method": {"known_error": "In our only tests with gaps over 1 eV in r²SCAN, on three oxides and TiCoSb, whose gaps reach 2.2 eV, it fell short of all 14 measured coefficients, typically by a third."}}, "run_times": {"this_property": ["r²SCAN single point, 2 runs (4 atoms): 4 s (324 k-points) and 4 s (1,350 k-points) on 4 vCPUs (AMD EPYC).", "r²SCAN single point with band energies, 3 runs (4 atoms, 324 k-points): from 4 s (bands at 154 k-points) to 4 s (bands at 14 k-points) on 4 vCPUs (AMD EPYC), summing to 12 s.", "r²SCAN+SOC single point with band energies, 3 runs (4 atoms, 324 k-points): from 6 s (bands at 74 k-points) to 8 s (bands at 134 k-points) on 4 vCPUs (AMD EPYC), summing to 21 s.", "BoltzTraP2, band interpolation and Boltzmann transport (4 atoms, 4 bands, 276 irreducible k-points): 11 s on 4 vCPUs (AMD EPYC).", "BoltzTraP2, band interpolation and search for valleys (4 atoms, 4 bands, 276 irreducible k-points): 7 s on 4 vCPUs (AMD EPYC).", "Together these used 3.9 vCPU-minutes."]}}